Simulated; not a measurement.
{"formula": "PbS", "space_group": "Fm-3m", "property": "the thermal expansion, the Grüneisen parameter, and the volume and bulk modulus when warm", "method": {"name": "quasi-harmonic phonons, starting from the crystal as relaxed in r²SCAN+rVV10", "program": "The DFT code; the learned potential PET-OMAD; the learned potential PET-MAD; the learned potential PET-OMat", "settings": {"functional": "r2SCAN", "axes": false}, "run_in": "r²SCAN+rVV10", "by_quantity": ["bulk modulus: r²SCAN+rVV10, Reuss's bound at 300 K", "Grüneisen parameter, linear thermal expansion: r²SCAN+rVV10, quasi-harmonic to first order, at 300 K", "heat capacity: r²SCAN+rVV10, quasi-harmonic to first order, at constant pressure, with the electrons' part, if any, at 300 K"], "in_general": "Phonons at a few wavevectors are calculated with the crystal pulled and pushed, after relaxing it in the chosen functional. Grüneisen's relation gives the expansion, at the volume of 0 K. Further anharmonicity and magnetic disorder are left out. For 50 simple crystals at 300 K, PBEsol and r²SCAN were typically 5–10% off measurement, and one time in ten a quarter off (Adachi, 2009; Corruccini and Gniewek, 1961; others). The DFT code gives the forces and stresses. Our own scripts take the compliance and the phonons by finite differences, and sum over the modes. Learned potentials, on structures that they relaxed, usually guide the choice of wavevectors and swelling.", "caveats": ["Learned potentials only chose its wavevectors and screened its stability.", "Here the full approximation takes each frequency as a straight line in the strain. In our test on seven cubic crystals, a fifth to a third of its rise over the first-order value came from that simplification.", "This first-order formula was chosen here over the full quasi-harmonic one because it matched measured expansions better, and this crystal may have been among those compared."]}, "caution": "Some of these results are doubtful; see the notes after them.", "structure": {"cell": {"a": 5.941}, "sites": [["Pb", "4a", 0, 0, 0], ["S", "4b", 0.5, 0.5, 0.5]], "relaxed_in": "r²SCAN+rVV10", "starting_structure": "a measured one from the Crystallography Open Database"}, "values": {"mean_linear_thermal_expansion_at_300_K_by_r²SCAN+rVV10_in_10⁻⁶/K": 21.8, "mean_linear_thermal_expansion_from_300_to_1000_K_by_r²SCAN+rVV10_in_10⁻⁶/K": null, "mean_Grüneisen_parameter_at_300_K_by_r²SCAN+rVV10": 2.56, "thermal_pressure_coefficient_at_300_K_by_r²SCAN+rVV10_in_MPa/K": 3.91, "Reuss_bulk_modulus_at_300_K_by_r²SCAN+rVV10_in_GPa": "56.3 (and 60.7 at 0 K without vibrations)", "heat_capacity_at_constant_pressure_at_300_K_by_r²SCAN+rVV10_in_J/(K·mol_of_atoms)": 25.4, "volume_at_300_K_with_vibrations_by_r²SCAN+rVV10_in_Å³_per_atom": "26.76 (and 26.22 without them)", "mean_linear_thermal_expansion_at_300_K_in_the_full_quasi-harmonic_approximation_by_r²SCAN+rVV10_in_10⁻⁶/K": null, "share_of_the_positive_part_of_the_expansion_at_300_K_that_modes_with_a_negative_Grüneisen_parameter_cancel_by_r²SCAN+rVV10_in_%": 0}, "notes_on_the_results": {"notes": ["Thermal expansion, quasi-harmonic to first order, in the DFT code with r²SCAN+rVV10. The phonons are frozen waves at 12 special wavevectors, in supercells of up to 12 atoms, with the crystal pulled and pushed by up to 0.8%. The wavevectors were chosen by the learned potentials PET-OMAD and PET-MAD, which give 24.1 and 28.5 × 10⁻⁶/K for the mean coefficient, on structures that the potentials relaxed and DFT didn't. To judge by them, this set may miss the mean coefficient by 1.4 × 10⁻⁶/K.", "At 300 K the mean linear coefficient is 21.8 × 10⁻⁶/K. The mean coefficient is 18.5 at 100 K, 21.2 at 200 K, 22.0 at 400 K, 22.2 at 500 K and 22.3 at 700 K. By 1000 K its mean length has changed by over 1.7%, beyond which this first-order theory isn't trusted. At face value, and if the crystal stays solid, it gives 22.3 at 1000 K, 22.3 at 1300 K and an average of 22.2 from 300 to 1000 K, which isn't counted as a result. The modes and the stiffness are kept as at 0 K, so a real crystal's coefficient usually rises further when hot.", "At 300 K the coefficient is the mean Grüneisen parameter, 2.56, times the heat capacity, 1.52 J/(K cm³), over three times the bulk modulus, 59.7 GPa by Reuss's bound, all at the volume that zero-point motion gives at 0 K. The first two multiply to the thermal pressure coefficient, by which the pressure rises at fixed volume: 3.91 MPa/K. The full quasi-harmonic approximation, which lets the crystal soften as it swells, gives 26.6 × 10⁻⁶/K, which differs by over 15%, and so isn't counted as a result. In our test on alkali halides it was, in PBEsol, 30 to 60% above measurement, and in r²SCAN 10 to 25%, while the first-order value was within 10% in both. Here the full approximation takes each frequency as a straight line in the strain. In our test on seven cubic crystals, a fifth to a third of its rise over the first-order value came from that simplification.", "The lower half of the modes, at 57 cm⁻¹ on average and with 95% of their kinetic energy on Pb, have a Grüneisen parameter of 2.75, and add 12.0 × 10⁻⁶/K to the mean coefficient. For the upper half (167 cm⁻¹, 95% on S) those are 2.37 and 9.8. In our test, a finer set of wavevectors typically moved such a parameter by under 0.1, but by up to 0.4, and a frequency by up to 6%. No mode at these wavevectors has a negative Grüneisen parameter.", "Zero-point motion changes the static crystal's volume by +0.47%, and warming to 300 K by a further +1.60%, which makes 26.76 Å³ per atom. That takes the bulk modulus from the static crystal's 60.7 GPa to 56.3. The heat capacity at 300 K is 24.2 J/(K·mol of atoms) at constant volume, and 25.4 at constant pressure.", "The calculated modes' frequencies follow, in cm⁻¹ at the volume of 0 K, with each one's Grüneisen parameter under an even pressure in brackets. At q = (1/6, 1/6, 1/6), which stands for 3.7% of the zone: 2 × 27 (4.41), 52 (1.12), 2 × 129 (3.64), 233 (1.09). At L, which stands for 1.9% of the zone: 2 × 51 (2.97), 108 (1.13), 2 × 197 (1.85), 238 (1.14). At q = (1/3, 0, 0), which stands for 3.7% of the zone: 2 × 25 (0.86), 68 (2.14), 2 × 84 (7.84), 228 (1.10). At q = (1/2, 1/6, 1/6), which stands for 11.1% of the zone: 39 (2.70), 41 (2.84), 80 (1.45), 135 (3.30), 158 (2.60), 225 (1.19). At q = (2/3, 1/3, 1/3), which stands for 14.8% of the zone: 49 (2.94), 51 (2.90), 96 (1.01), 180 (2.06), 180 (2.08), 223 (1.25). At q = (1/2, 1/2, 1/6), which stands for 11.1% of the zone: 49 (2.48), 49 (3.23), 95 (1.19), 147 (2.78), 193 (1.87), 230 (1.20). At q = (1/3, 1/3, 0), which stands for 7.4% of the zone: 35 (1.07), 40 (3.84), 80 (1.50), 98 (5.82), 177 (2.16), 234 (1.15). At q = (5/6, 1/6, 1/6), which stands for 11.1% of the zone: 44 (3.06), 50 (2.99), 71 (1.53), 130 (2.82), 130 (3.23), 168 (1.92). At X, which stands for 1.9% of the zone: 2 × 41 (4.01), 54 (9.26), 2 × 86 (5.95), 99 (1.49). At q = (2/3, 1/3, 0), which stands for 14.8% of the zone: 46 (2.39), 48 (3.17), 86 (1.45), 101 (4.87), 175 (2.08), 211 (1.36). At q = (5/6, 1/2, 1/6), which stands for 11.1% of the zone: 50 (3.35), 53 (2.92), 83 (0.96), 135 (2.93), 148 (2.41), 212 (1.45). At q = (1, 1/3, 0), which stands for 7.4% of the zone: 49 (3.81), 55 (6.26), 65 (1.80), 97 (4.50), 102 (2.80), 192 (1.73). Here q is in the reciprocal axes of the conventional cell.", "In DFT the crystal is stable at the wavevectors that were calculated, near the volume that zero-point motion gives it, and hasn't been tested elsewhere. It is stable throughout the zone in the learned potentials PET-OMAD, PET-MAD and PET-OMat, on structures that the potentials relaxed and DFT didn't. Left out are defects, melting and other changes of phase, and any anharmonicity beyond the modes' shift with strain."], "on_the_method": {"caveats": ["The full quasi-harmonic approximation, which lets the crystal soften as it swells and here, as a simplification, takes each frequency as a straight line in the strain, gives 26.6 × 10⁻⁶/K, which differs by over 15%, and so isn't counted as a result. In our test on alkali halides it was, in PBEsol, 30 to 60% above measurement, and in r²SCAN 10 to 25%, while the first-order value was within 10% in both.", "For the upper half (167 cm⁻¹, 95% on S) those are 2.37 and 9.8. In our test, a finer set of wavevectors typically moved such a parameter by under 0.1, but by up to 0.4, and a frequency by up to 6%."]}}, "run_times": {"this_calculation": ["The learned potential PET-OMAD, relaxation, and quasi-harmonic phonons in supercells (2-atom unit cell): 24 s on 4 vCPUs (AMD EPYC).", "The learned potential PET-MAD, relaxation, and quasi-harmonic phonons in supercells (2-atom unit cell): 27 s on 4 vCPUs (AMD EPYC).", "The learned potential PET-OMat, relaxation, and quasi-harmonic phonons in supercells (2-atom unit cell): 24 s on 4 vCPUs (AMD EPYC).", "r²SCAN+rVV10 single point, 12 runs: from 3 s (2 atoms, 1,024 k-points) to 2.2 min (4 atoms, 500 k-points) on 4 vCPUs (Intel Xeon), summing to 8.2 min.", "r²SCAN+rVV10 single point, 32 runs (12 atoms): from 38 s (180 k-points) to 2.3 min (180 k-points, 525 eV cutoff) on 16 vCPUs (Intel Xeon), summing to 36 min.", "Together these used 10 vCPU-hours."]}}